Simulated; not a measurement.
{"formula": "ZnBeTe2", "space_group": "Cm", "property": "dielectric response", "method": {"name": "r²SCAN perturbation theory for the field, and r²SCAN+rVV10 finite displacements for the vibrations, at 0 K", "program": "dft", "known_error": "In our tests against measurements, in r²SCAN, electronic permittivities of main-group and closed-shell compounds were typically 4% too high (65 crystals), and static ones under 20 were 4% off (85, mostly measured at room temperature)."}, "notes": ["The indices and the reflectance, at normal incidence, hold well below the gap and above the vibrations, and the polarisability is by Clausius and Mossotti's relation. A single permittivity is a mean over directions, and the single index and the reflectance follow from the mean electronic permittivity. The principal indices are listed lowest first, and the birefringence is their spread.", "Tensors have x along a and y in the plane of a and b, and a Born tensor is that of the atom at its site's listed position, with a row for each direction of the field. An element's sites are numbered in the structure's order.", "The listed frequencies are harmonic, at Γ and transverse, with each degenerate set given once. Stability away from Γ wasn't calculated.", "The static permittivity is for a cell that keeps its shape, so it leaves out any part from a piezoelectric strain.", "The values leave out spin–orbit coupling.", "The remaining notes are on the crystal's structure and ground state.", "The gap in r²SCAN+rVV10 is typically 20 to 30% too narrow, by our tests.", "With spin–orbit coupling a gap in r²SCAN+rVV10 is usually too narrow, so it needn't be nearer the real one than the gap without."], "values": {"static_permittivity": 9.34, "electronic_permittivity": 7.38, "ionic_permittivity": 1.96, "refractive_index": 2.72, "principal_refractive_indices": [2.707, 2.708, 2.732], "birefringence": 0.025, "reflectance_below_the_gap": 0.213, "electronic_polarisability_Å3_per_formula_unit": 16.3, "static_permittivity_tensor": [[9.29, 0, -0.06], [0, 9.36, 0], [-0.06, 0, 9.37]], "electronic_permittivity_tensor": [[7.33, 0, -0.02], [0, 7.34, 0], [-0.02, 0, 7.46]], "born_charges_e": [{"site": "Zn1", "mean": 1.92, "tensor": [[1.89, 0, 0.1], [0, 1.86, 0], [-0.04, 0, 2.0]]}, {"site": "Zn2", "mean": 1.93, "tensor": [[1.92, 0, -0.05], [0, 1.84, 0], [0.12, 0, 2.02]]}, {"site": "Be1", "mean": 1.53, "tensor": [[1.55, 0, -0.12], [0, 1.56, 0], [0.01, 0, 1.48]]}, {"site": "Be2", "mean": 1.53, "tensor": [[1.52, 0, 0.05], [0, 1.64, 0], [-0.12, 0, 1.42]]}, {"site": "Te1", "mean": -1.71, "tensor": [[-1.61, 0, -0.03], [0, -1.82, 0], [-0.05, 0, -1.69]]}, {"site": "Te2", "mean": -1.79, "tensor": [[-1.73, 0, 0.04], [0, -1.69, 0], [0.06, 0, -1.95]]}, {"site": "Te3", "mean": -1.75, "tensor": [[-1.84, 0, 0.05], [0, -1.66, 0], [0.02, 0, -1.74]]}, {"site": "Te4", "mean": -1.66, "tensor": [[-1.7, 0, -0.04], [0, -1.74, 0], [0, 0, -1.53]]}], "infrared_active_frequencies_cm-1": [49, 54, 70, 78, 90, 95, 135, 137, 152, 184, 185, 186, 188, 192, 194, 400, 412, 432, 448, 453, 467], "permittivity_that_each_adds": [0.0, 0.0, 0.09, 0.0, 0.03, 0.09, 0.02, 0.02, 0.0, 0.2, 0.12, 0.09, 0.15, 0.21, 0.17, 0.05, 0.26, 0.17, 0.11, 0.14, 0.03], "other_optical_frequencies_cm-1": [], "highest_polar_longitudinal_frequency_cm-1": 476}, "structure": {"cell": {"a": 13.708, "b": 4.135, "c": 7.194, "beta": 99.76}, "sites": [["Zn", "2a", 0, 0, 0], ["Zn", "2a", 0.2452, 0, 0.7389], ["Be", "2a", 0.4945, 0, 0.4875], ["Be", "2a", 0.7491, 0, 0.249], ["Te", "2a", 0.1941, 0, 0.074], ["Te", "2a", 0.439, 0, 0.7916], ["Te", "2a", 0.6757, 0, 0.5368], ["Te", "2a", 0.9306, 0, 0.3193]], "relaxed_in": "r²SCAN+rVV10", "starting_structure": "a calculated one from the Alexandria database"}, "ground_state": {"method": "r²SCAN+rVV10", "program": "dft", "energy_above_hull_meV_per_atom": 12, "magnetic_order": "none"}, "notes_on_the_results": {"notes": ["Of the 1.96 that the ions add to the mean permittivity, 0.26 comes from the vibration at 412 cm⁻¹ (kinetic energy 94% Be), 0.21 from that at 192 cm⁻¹ (68% Zn and 32% Te) and 0.20 from that at 184 cm⁻¹ (63% Zn and 36% Te). The polar vibrations' mean frequency, weighted by what each adds and taken over inverse squares, is 200 cm⁻¹. That leaves out those under 90 cm⁻¹, which together add only 0.09.", "The lowest optical vibration's kinetic energy is 63% Te and 36% Zn, and the highest one's 98% Be."]}, "run_times": {"this_property": ["r²SCAN+rVV10 finite-difference Γ-point phonons with their ground state (8 atoms, 80 k-points): 85 s on 16 vCPUs (AMD EPYC).", "r²SCAN DFPT permittivity and Born charges with their ground state (8 atoms, 80 k-points, further k-points of its own for the field's response): 41 s on 16 vCPUs (AMD EPYC).", "Together these used 34 vCPU-minutes."]}}